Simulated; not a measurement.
{"formula": "CaAgPuCl6", "space_group": "P-31c", "property": "effective masses", "method": {"name": "r²SCAN+rVV10 without spin–orbit coupling or phonons, as the bare bands' conductivity masses, averaged over each edge's carriers at 300 K", "program": "The DFT code and BoltzTraP2 26.3.1"}, "notes": ["A carrier's mass is the harmonic mean over directions.", "The distance to the next band is the least at one k-point, among the states within 0.1 eV of the edge.", "The masses are averaged over magnetic domains.", "A density-of-states mass is that of one band with both spins which would hold as many carriers.", "The moments are held in their order, which a real crystal may have lost at 300 K. Another order, even of nearly the same energy, can halve or double a heavy mass.", "Values are capped at 50 mₑ. A heavier mass is only rough, and the interpolation's noise can make it far too light.", "In reality an actinide's 5f bands are much changed by spin–orbit coupling and by correlation, which are left out, so the figures for any edge that is made of them are only a rough guide.", "Coordinates of k are in the reciprocal axes of the conventional cell.", "The remaining notes are on the crystal's structure and ground state.", "A partly filled 5f shell has several states in r²SCAN, and a calculation can end in one that is up to 0.1 eV per atom above the lowest, with another gap and another ranking of the magnetic orders.", "r²SCAN puts the filled 5f levels of plutonium too high and the empty ones too low, so the real gap may be much wider than r²SCAN's, as it was by 1.5 to 2 eV in our tests of three dioxides.", "With spin–orbit coupling a gap in r²SCAN+rVV10 is usually too narrow, so it needn't be nearer the real one than the gap without.", "r²SCAN+rVV10 can choose the wrong magnetic order, or give one to a crystal that really has none."], "caution": "Some of these results are doubtful; see the notes after them.", "structure": {"cell": {"a": 6.943, "c": 11.661}, "sites": [["Ag", "2b", 0, 0, 0], ["Ca", "2c", "1/3", "2/3", 0.25], ["Pu", "2d", "2/3", "1/3", 0.25], ["Cl", "12i", -0.0003, 0.3389, 0.6243]], "relaxed_in": "r²SCAN+rVV10", "starting_structure": "a calculated one from the Alexandria database"}, "values": {"electron_mass_mₑ": "over 50", "electron_masses_by_direction_mₑ": {"in the ab plane": "over 50", "along c": "over 50"}, "electron_density_of_states_mass_mₑ": 18, "effective_density_of_conduction_states_at_300_K_per_cm3": 1.9e+21, "conduction_bottom_at": "M", "distance_to_the_next_conduction_band_of_its_spin_eV": 0.0, "distance_to_the_conduction_bottom_of_the_other_spin_eV": 1.61, "hole_mass_mₑ": "over 50", "hole_masses_by_direction_mₑ": {"in the ab plane": "over 50", "along c": "over 50"}, "hole_density_of_states_mass_mₑ": 26, "effective_density_of_valence_states_at_300_K_per_cm3": 3.4e+21, "valence_top_at": "L", "distance_to_the_next_valence_band_of_its_spin_eV": 0.0, "distance_to_the_valence_top_of_the_other_spin_eV": 1.29}, "ground_state": {"method": "r²SCAN+rVV10", "program": "dft", "energy_above_hull_meV_per_atom": 60, "magnetic_order": "ferromagnetic", "kind_of_order_is_decided_in_this_method": false}, "notes_on_the_results": {"notes": ["The conduction band comes within 0.02 eV of its bottom at a point near k = (0.33, 0, 0) too.", "Electrons, whose edge lies at M: 87 mₑ in the ab plane and 99 along c, with a harmonic mean of 90. Their band comes within 0.02 eV of that edge at a point near k = (0.33, 0, 0), where the gap counts as direct. Their density-of-states mass, that of one band with both spins which would hold as many carriers as all their valleys do, is 18.2 mₑ. At the edge's own wavevector, the next band of its spin lies 0.02 eV higher. Among the states within 0.1 eV of the edge, that vertical distance falls to zero. The other spin's edge lies about 1.61 eV higher.", "The valence band comes within 0.02 eV of its top at a point near k = (0.33, 0, 0) too.", "Holes, whose edge lies at L: 2500 mₑ in the ab plane and 2100 along c, with a harmonic mean of 2400. Their band comes within 0.02 eV of that edge at a point near k = (0.33, 0, 0), where the gap counts as direct. Their density-of-states mass, that of one band with both spins which would hold as many carriers as all their valleys do, is 26.4 mₑ. At the edge's own wavevector, the next band of its spin lies 0.01 eV lower. Among the states within 0.1 eV of the edge, that vertical distance falls to zero. The other spin's edge lies about 1.29 eV lower.", "HSE06 puts the conduction bottom at L, so the electrons' masses may differ from these.", "HSE06 puts the valence top at Γ, so the holes' masses may differ from these.", "The gap of these bands, 1.11 eV, is well under HSE06's, 3.50, so their edges may be other states than the real ones, or have other shapes.", "The interpolation failed our checks on a uniform k-mesh of 108 points, so these masses are from one of 336, with any finer points near the band edges.", "The remaining notes are on the crystal's structure and ground state.", "The ground state's moments on plutonium are the spins alone, without the orbital moments that spin–orbit coupling brings. The real moments on plutonium, and their order, may be quite different, or they may vanish.", "The magnetic order is undecided, since the lowest states are too close to rank with confidence.", "A distortion to a lower symmetry strains the crystal by up to 0.6% and shifts atoms by up to 0.01 Å, which is averaged out in the structure that is given."], "on_the_method": {"known_error": "We have no test on magnets or on bands as narrow as its electrons' and holes', whose masses depend strongly on the functional, and whose real carriers often hop as small polarons."}}, "run_times": {"this_property": ["r²SCAN+rVV10 single point with band energies, 10 runs (18 atoms, 96 k-points, spin-polarised): from 86 s (bands at 1 k-point) to 5.1 min (bands at 320 k-points) on 16 vCPUs (Intel Xeon), summing to 36 min.", "BoltzTraP2, band interpolation and Boltzmann transport, 2 runs (18 atoms, 10 bands): 3 s (39 irreducible k-points) and 4 s (191 irreducible k-points) on 4 vCPUs (Intel Xeon).", "Together these used 9.6 vCPU-hours."]}}